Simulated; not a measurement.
{"formula": "NaGdTiO4", "space_group": "Pbcm", "property": "Bader charges", "method": {"name": "r²SCAN, with Bader's analysis of the density", "program": "our DFT code", "known_error": "In our tests on over 100 crystals, our DFT code's and VASP's mean charges of an element differed by 0.01 e in the median, and by about 0.3 e at most, in perchlorates, where our DFT code's match a calculation with all the electrons."}, "notes": ["Sites are numbered by element in the order of the structure's list, and are given only where an element's atoms differ by 0.05 e or more.", "A Bader charge is not an oxidation state: in a salt it's usually smaller, and in an alloy it also counts how the atoms share the space.", "Our own script averages the atoms' charges, and gives any maximum of the density on a bond between two like atoms of a non-metal or metalloid to those atoms.", "The remaining notes are on the crystal's structure and ground state.", "In a wide-gap oxide of Ti, V, Nb, Ta, Mo or W, the gap in r²SCAN is typically 0 to 15% below the measured edge of absorption, by our tests.", "r²SCAN can choose the wrong magnetic order, or give one to a crystal that really has none."], "structure": {"cell": {"a": 12.571, "b": 5.353, "c": 5.252}, "sites": [["Na", "4d", 0.0854, 0.0016, 0.25], ["Gd", "4d", 0.3929, 0.0203, 0.25], ["Ti", "4d", 0.2329, 0.5073, 0.25], ["O", "4c", 0.2564, 0.25, 0], ["O", "4c", 0.7181, 0.25, 0], ["O", "4d", 0.0951, 0.5399, 0.25], ["O", "4d", 0.4334, 0.4417, 0.25]], "relaxed_in": "r²SCAN", "starting_structure": "a calculated one from the Materials Project"}, "values": {"mean_charges_e": {"Na": 0.89, "Gd": 2.14, "Ti": 2.27, "O": -1.33}, "charges_of_unlike_sites_e": {"O1": -1.32, "O2": -1.32, "O3": -1.25, "O4": -1.41}, "mean_basin_volumes_Å3": {"Na": 9.0, "Gd": 14.2, "Ti": 7.0, "O": 14.5}}, "ground_state": {"method": "r²SCAN", "program": "our DFT code", "energy_above_hull_meV_per_atom": 13, "magnetic_order": "antiferromagnetic"}, "run_times": {"this_property": ["Our DFT code, r²SCAN single point with Bader charges (28 atoms, 100 k-points, spin-polarised): 77 s on 16 vCPUs (AMD EPYC)."]}}